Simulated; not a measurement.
{"formula": "Rb3NdTm2Se6", "space_group": "C2/m", "property": "refractive index and optical absorption", "method": {"name": "r²SCAN+rVV10 by independent particles, moved to HSE06's gap, without excitons, local fields, phonons or spin–orbit coupling", "program": "our DFT code", "known_error": "We have no test with 4f electrons held in the core, and in our tests on 54 other crystals with direct gaps over 1.2 eV, it missed the refractive index measured below the gap by 3% on average."}, "notes": ["The 4f electrons of Nd and Tm are held in the core, so every transition from or to them is missing, and the real crystal can absorb light below these onsets.", "The onsets share the error of HSE06's gap. In our tests on six semiconductors with 4f electrons in the core, HSE06's gap was narrower than the measured one, mostly an edge of absorption, by 0.35 eV on average and by up to 0.6.", "Coordinates of k are in the reciprocal axes of the conventional cell.", "The remaining notes are on the crystal's structure and ground state.", "Nd and Tm are calculated as trivalent, with their 4f electrons held in the core, so those moments and levels are left out. Their PAW files are pslibrary's, regenerated with an added f projector that was set by agreement with VASP.", "Tm's empty 4f level may really lie below the conduction band, and narrow the gap.", "The gap in r²SCAN+rVV10 is usually too narrow, unless a real 4f level lies inside it."], "structure": {"cell": {"a": 7.278, "b": 12.607, "c": 8.261, "beta": 107.1}, "sites": [["Rb", "2a", 0, 0, 0], ["Rb", "4g", 0, 0.3363, 0], ["Nd", "2d", 0, 0.5, 0.5], ["Tm", "4h", 0, 0.167, 0.5], ["Se", "4i", 0.2206, 0, 0.6967], ["Se", "8j", 0.2385, 0.3275, 0.6979]], "relaxed_in": "r²SCAN+rVV10", "starting_structure": "a calculated one from the Alexandria database"}, "values": {"refractive_index_at_long_wavelengths": 2.27, "electronic_permittivity": 5.13, "refractive_index_at_589_nm": 2.41, "refractive_index_at_589_nm_by_polarisation": {"perpendicular to the ab plane": 2.31, "along b": 2.45, "along a": 2.46}, "birefringence_at_long_wavelengths": 0.108, "birefringence_at_589_nm": 0.15, "abbe_number": 11, "onset_of_direct_absorption_at_1_per_μm_eV": 3.44, "onset_above_band_gap_eV": 0.74, "onset_of_direct_absorption_at_10_per_μm_eV": 3.56, "direct_absorption_at_589_nm_per_μm": 0, "efficiency_of_an_ideal_solar_cell_0.5_μm_thick_by_direct_absorption_percent": 1.3}, "ground_state": {"method": "r²SCAN+rVV10", "program": "our DFT code", "energy_above_hull_meV_per_atom": 5, "magnetic_order_without_4f_moments": "none"}, "notes_on_the_results": {"notes": ["Every transition is moved up by 0.52 eV, which makes the least direct gap 3.21 eV, as in HSE06. The band gap in HSE06 is 2.71 eV, and without phonons nothing is absorbed between the two.", "The transition across r²SCAN+rVV10's least direct gap, at a point near k = (0.5, 0.39, −0.47), is weak: its Kane energy 2|p|²/m is 0.03 eV, as a mean over polarisations. The first transition at that point whose mean Kane energy is 1 eV or more lies 0.28 eV higher.", "The polarisations' onsets lie close together: their spread, from where one reaches 1 per μm to where all do, is 0.05 eV.", "Up to 10 eV, the mean ε₂, smoothed by 0.1 eV, has peaks of 8.6 at 4.1 eV and 8.2 at 6.5 eV.", "Sunlight (AM1.5G) offers 3.9 mA/cm² above the band gap of 2.71 eV, of which a film 500 nm thick on a mirror, with no reflection at its front, absorbs 0.6 by direct transitions. With only the radiative loss of a perfect absorber with that gap, a film's efficiency would be 1.3%. With so indirect a gap a real film also absorbs with a phonon's help, as silicon does, and could be far more efficient."]}, "run_times": {"this_property": ["Our DFT code, HSE06 single point with band energies (12 atoms, 30 k-points, bands at 5 k-points): 3.3 min on 16 vCPUs (Intel Xeon).", "Our DFT code, r²SCAN+rVV10 single point with independent-particle optics (12 atoms, 48 k-points, 157 bands, k·p interpolation between the k-points): 55 s on 4 vCPUs (AMD EPYC).", "Our DFT code, r²SCAN+rVV10 single point with independent-particle optics (12 atoms, 48 k-points, 1 k-point for the optics, 42 empty bands): 23 s on 4 vCPUs (AMD EPYC).", "Together these used 58 vCPU-minutes."]}}